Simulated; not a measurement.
{"formula": "HfTaMn", "space_group": "I4mm", "property": "plasma frequency and Fermi velocity", "method": {"name": "r²SCAN", "program": "The DFT code and BoltzTraP2 26.3.1", "known_error": "In our tests on 28 metals, its plasma frequencies missed the measured ones by 13% in the median and were mostly too high, most of all in the magnets Fe and FeSn, at 1.7 and 2.6 times the measured."}, "notes": ["BoltzTraP2 interpolated the bands from 330 irreducible k-points. The sums over the Fermi surface are at 300 K, without spin–orbit coupling. The plasma frequency is Drude's, unscreened. All electrons are taken to have one mean free path λ, which isn't calculated. Correlations that make electrons heavier are left out."], "values": {"plasma_frequency_eV": 4.74, "rms_fermi_velocity_1e5_m_per_s": 4.06, "resistivity_times_mean_free_path_1e-16_ohm_m2": 9.73, "lowest_plasma_frequency_eV": 3.64, "highest_plasma_frequency_eV": 5.2, "resistivity_times_mean_free_path_along_best_axis_1e-16_ohm_m2": 7.88, "resistivity_times_mean_free_path_along_worst_axis_1e-16_ohm_m2": 18.4}, "structure": {"cell": {"a": 3.13, "c": 10.086}, "sites": [["Hf", "2a", 0, 0, 0], ["Ta", "2a", 0, 0, 0.3017], ["Mn", "2a", 0, 0, 0.6635]], "relaxed_in": "r²SCAN", "starting_structure": "a calculated one from the Alexandria database"}, "ground_state": {"method": "r²SCAN", "program": "dft", "energy_above_hull_meV_per_atom": 112, "magnetic_order": "none"}, "notes_on_the_results": {"notes": ["The plasma frequency is 5.20 eV in the ab plane and 3.64 along c, with a root mean square of 4.74. On their own k-mesh, these sums have 0.86 states per eV and atom at the Fermi level.", "The resistivity times λ is 7.88 × 10⁻¹⁶ Ω m² in the ab plane and 18.4 along c, with a harmonic mean of 9.73.", "The remaining notes are on the crystal's structure and ground state.", "Another structure of this formula, one from Alexandria in space group Imma, lies 74 meV per atom below the crystal."]}, "run_times": {"this_property": ["r²SCAN single point with band energies, 3 runs (3 atoms, 972 k-points): from 16 s (bands at 330 k-points) to 27 s (bands at 320 k-points) on 4 vCPUs (Intel Xeon), summing to 61 s.", "BoltzTraP2, band interpolation and Boltzmann transport, 2 runs (3 atoms, 3 bands): 4 s (161 irreducible k-points) and 4 s (330 irreducible k-points) on 4 vCPUs (AMD EPYC).", "Together these used 4.6 vCPU-minutes."]}}